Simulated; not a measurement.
{"formula": "MgIn2Se4", "space_group": "R-3m", "property": "infrared spectrum", "method": {"name": "r²SCAN+rVV10, from the harmonic vibrations at Γ and the Born charges, with the response to a field in r²SCAN", "program": "dft", "known_error": "In our tests of r²SCAN on 200 measured infrared and Raman lines of 41 crystals, half of the frequencies were within 1.6% and nine in ten within 7%, soft ones worst, but no intensity was compared with a measurement."}, "notes": ["By symmetry, the optical modes are 3A1g + 3Eg, seen in Raman spectra alone; and 3A2u + 3Eu, seen in infrared spectra alone.", "Only a few kinds of bond are examined in naming a mode's motion, so it may also stretch others.", "The lines are at their harmonic, transverse frequencies. Stability away from Γ wasn't calculated. Intensities are areas, averaged over directions and for a mole of the formula as it's written. A relative one has the largest as 100, and is null where symmetry forbids the line. Brackets give the direction of the field that is absorbed. Only the main shares of the kinetic energy are given."], "caution": "Some of these results are doubtful; see the notes after them.", "structure": {"cell": {"a": 4.067, "c": 39.796}, "sites": [["Mg", "3a", 0, 0, 0], ["In", "6c", 0, 0, 0.2366], ["Se", "6c", 0, 0, 0.1273], ["Se", "6c", 0, 0, 0.2994]], "relaxed_in": "r²SCAN+rVV10", "starting_structure": "a calculated one from the Materials Project"}, "values": {"infrared_active_lines": 6, "strongest_line_cm-1": 239, "its_intensity_km_per_mol": 629, "total_intensity_km_per_mol": 1534, "highest_polar_longitudinal_frequency_cm-1": 291, "lines": [{"frequency_cm-1": 27, "symmetry": "Eg", "relative_intensity": null, "raman_active": true, "kinetic_energy": "In 62%, Se 38%"}, {"frequency_cm-1": 31, "symmetry": "Eu (⊥ c)", "relative_intensity": 1, "raman_active": false, "kinetic_energy": "Se 68%, In 21%"}, {"frequency_cm-1": 76, "symmetry": "A1g", "relative_intensity": null, "raman_active": true, "kinetic_energy": "Se 56%, In 44%"}, {"frequency_cm-1": 97, "symmetry": "Eg", "relative_intensity": null, "raman_active": true, "kinetic_energy": "Se 99%"}, {"frequency_cm-1": 159, "symmetry": "A2u (∥ c)", "relative_intensity": 3, "raman_active": false, "kinetic_energy": "Se 89%"}, {"frequency_cm-1": 172, "symmetry": "Eu (⊥ c)", "relative_intensity": 87, "raman_active": false, "kinetic_energy": "Se 61%, In 39%", "motion": "stretches In–Se"}, {"frequency_cm-1": 173, "symmetry": "Eg", "relative_intensity": null, "raman_active": true, "kinetic_energy": "Se 63%, In 37%", "motion": "stretches In–Se"}, {"frequency_cm-1": 182, "symmetry": "A1g", "relative_intensity": null, "raman_active": true, "kinetic_energy": "Se 85%, In 15%"}, {"frequency_cm-1": 239, "symmetry": "Eu (⊥ c)", "relative_intensity": 100, "raman_active": false, "kinetic_energy": "Mg 85%, Se 15%"}, {"frequency_cm-1": 244, "symmetry": "A2u (∥ c)", "relative_intensity": 15, "raman_active": false, "kinetic_energy": "In 56%, Se 32%", "motion": "stretches In–Se"}, {"frequency_cm-1": 271, "symmetry": "A2u (∥ c)", "relative_intensity": 37, "raman_active": false, "kinetic_energy": "Mg 76%, Se 24%"}, {"frequency_cm-1": 273, "symmetry": "A1g", "relative_intensity": null, "raman_active": true, "kinetic_energy": "Se 59%, In 41%", "motion": "stretches In–Se"}]}, "ground_state": {"method": "r²SCAN+rVV10", "program": "dft", "energy_above_hull_meV_per_atom": 0, "magnetic_order": "none"}, "notes_on_the_results": {"notes": ["The second strongest line, at 172 cm⁻¹, is 87% as strong as the strongest, so a small error could make them change places.", "The Born charges, as means over directions and each element's atoms, are 2.23 for Mg, 2.66 for In and −1.89 for Se. A line's dipole needn't follow from the mean Born charges, since their principal values run from −2.45 to −1.16 for Se.", "The remaining notes are on the crystal's structure and ground state.", "At its size, the gap in r²SCAN+rVV10 is typically 20 to 40% too narrow, by our tests, and can be under half the real one."]}, "run_times": {"this_property": ["r²SCAN+rVV10 finite-difference Γ-point phonons with their ground state (7 atoms, 128 k-points): 26 s on 16 vCPUs (AMD EPYC).", "r²SCAN DFPT permittivity and Born charges with their ground state (7 atoms, 128 k-points, 432-point k-mesh for the density and further k-points of its own for the field's response): 46 s on 16 vCPUs (AMD EPYC).", "Together these used 19 vCPU-minutes."]}}